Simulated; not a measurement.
{"series": "ZrO2 with 4 X on cation sites and 2 anion vacancies, in a cell of 32 formula units, as a (001) film at +2% strain", "what_changes": "the element X", "about": "These values are gathered from the members' own records, and the series may have further members that aren't given here. A pair of members is compared in the methods that have both. The methods disagree on it if two put it in opposite orders, each by more than any stated margin, and it's otherwise too close to tell if one is within that margin. Signs are counted likewise. A percentage is null where the mean size is within the margin. Agreement between methods doesn't show that they're right.", "quantities": [{"quantity": "the monoclinic (P2₁/c) phase's energy over that of the polar phase in the film's named orientation, in meV per formula unit", "methods_and_checks": ["DFT, from structures that the learned potential PET-MAD proposed. Each semilocal functional has its own relaxations, and any other method is a single point on those of r²SCAN+rVV10. A film is a bulk cell, strained from its own composition's stress-free polar phase. This phase takes its lowest orientation on that plane in r²SCAN+rVV10, while the polar one that it's set against isn't turned. The other methods mostly keep that orientation, which needn't be their lowest. The nearest checks against measurements follow, for r²SCAN+rVV10. The tetragonal phase's energy over the monoclinic's at 0 K, against the heats of that change in hot HfO2 and ZrO2: 28% too high on 2 values (mark 30%); the change is 98% off. This missed our marks. Whether the dopants with which one lab found a high remanent polarisation (Y, La, Sr, Ba, Nd, Sm and Er) favour polar over monoclinic HfO2, at 6.25%, more than those with a low one (Al, Ga, In, Mg, Co and Ni): 42 of 42 pairs go the right way. This met our marks. The order within either group wasn't tested. Which way HfO2's phases move with more Y, Sr, Ba, Mg or Ce, against experiment: 5 of 6 go the right way. This met our marks. The wrong one is Mg's."], "members": [{"member": "Al", "note": "No value, as the polar phase distorted past our own limits for counting it as that phase, or changed its variant."}, {"member": "Y", "note": "Its own record lists a doubt. Of two searches for the stress-free polar phase, before any neutral vacancy was added, the less distorted cell was kept, which lay 15% of the way to another phase or variant. The other, at 28%, was 20 meV per formula unit lower in r²SCAN+rVV10.", "r²SCAN": -72.6, "PBEsol": -72.4, "LDA": -62.1, "HSE06": -87.5}, {"member": "La", "note": "Its own record lists a doubt. The cell that is listed as the polar phase is strongly distorted, and lies 42% of the way to the tetragonal phase.", "r²SCAN": -37.1, "PBEsol": -35.4, "HSE06": -50.6}, {"member": "Gd", "note": "Its own record lists a doubt. Of two searches for the stress-free polar phase, before any neutral vacancy was added, the less distorted cell was kept, which lay 16% of the way to another phase or variant. The other, at 45%, was 22 meV per formula unit lower in r²SCAN+rVV10.", "r²SCAN": -66.8, "PBEsol": -67.2, "LDA": -57.0, "HSE06": -80.1}, {"member": "Ga", "note": "No value, as the polar phase relaxed to a structure nearer to the tetragonal phase."}, {"member": "Sc", "note": "Its own record lists a doubt. The cell that is listed as the polar phase is strongly distorted, and lies 25% of the way to the tetragonal phase.", "r²SCAN": -75.8, "PBEsol": -75.2, "LDA": -60.1, "HSE06": -91.2}]}, {"quantity": "the tetragonal (P4₂/nmc) phase's energy over that of the polar phase in the film's named orientation, in meV per formula unit", "methods_and_checks": ["DFT, from structures that the learned potential PET-MAD proposed. Each semilocal functional has its own relaxations, and any other method is a single point on those of r²SCAN+rVV10. A film is a bulk cell, strained from its own composition's stress-free polar phase. This phase takes its lowest orientation on that plane in r²SCAN+rVV10, while the polar one that it's set against isn't turned. The other methods mostly keep that orientation, which needn't be their lowest. The nearest checks against measurements follow, for r²SCAN+rVV10. The tetragonal phase's energy over the monoclinic's at 0 K, against the heats of that change in hot HfO2 and ZrO2: 28% too high on 2 values (mark 30%); the change is 98% off. This missed our marks. Whether the dopants with which one lab found a high remanent polarisation (Y, La, Sr, Ba, Nd, Sm and Er) favour polar over monoclinic HfO2, at 6.25%, more than those with a low one (Al, Ga, In, Mg, Co and Ni): 42 of 42 pairs go the right way. This met our marks. The order within either group wasn't tested. Which way HfO2's phases move with more Y, Sr, Ba, Mg or Ce, against experiment: 5 of 6 go the right way. This met our marks. The wrong one is Mg's."], "members": [{"member": "Al", "note": "No value, as the polar phase distorted past our own limits for counting it as that phase, or changed its variant."}, {"member": "Y", "note": "Its own record lists a doubt. Of two searches for the stress-free polar phase, before any neutral vacancy was added, the less distorted cell was kept, which lay 15% of the way to another phase or variant. The other, at 28%, was 20 meV per formula unit lower in r²SCAN+rVV10. The cell that is listed as tetragonal is so only on average. It has distorted with the cell's own period, and only 14% of the Hf and Zr that could have eight bonds keep them. An undistorted tetragonal phase would lie higher.", "r²SCAN": -17.4, "PBEsol": -17.2, "LDA": -21.9, "HSE06": -18.4}, {"member": "La", "note": "Its own record lists a doubt. The cell that is listed as the polar phase is strongly distorted, and lies 42% of the way to the tetragonal phase. The cell that is listed as tetragonal is so only on average. It has distorted with the cell's own period, and only 29% of the Hf and Zr that could have eight bonds keep them. An undistorted tetragonal phase would lie higher.", "r²SCAN": -28.8, "PBEsol": -28.9, "LDA": -33.3, "HSE06": -28.2}, {"member": "Gd", "note": "Its own record lists a doubt. Of two searches for the stress-free polar phase, before any neutral vacancy was added, the less distorted cell was kept, which lay 16% of the way to another phase or variant. The other, at 45%, was 22 meV per formula unit lower in r²SCAN+rVV10. The cell that is listed as tetragonal is so only on average. It has distorted with the cell's own period, and only 14% of the Hf and Zr that could have eight bonds keep them. An undistorted tetragonal phase would lie higher.", "r²SCAN": -30.1, "PBEsol": -29.4, "LDA": -22.8, "HSE06": -31.3}, {"member": "Ga", "note": "No value, as the polar phase relaxed to a structure nearer to the tetragonal phase."}, {"member": "Sc", "note": "Its own record lists a doubt. The cell that is listed as the polar phase is strongly distorted, and lies 25% of the way to the tetragonal phase. The cell that is listed as tetragonal is so only on average. It has distorted with the cell's own period, and only 0% of the Hf and Zr that could have eight bonds keep them. An undistorted tetragonal phase would lie higher. In PBEsol, the tetragonal phase distorted past our own limits for counting it as that phase.", "r²SCAN": -37.9, "HSE06": -48.8}]}, {"quantity": "the best-oriented polar phase's energy over that of the polar phase in the film's named orientation, in meV per formula unit", "methods_and_checks": ["DFT, from structures that the learned potential PET-MAD proposed. Each semilocal functional has its own relaxations, and any other method is a single point on those of r²SCAN+rVV10. A film is a bulk cell, strained from its own composition's stress-free polar phase. This phase takes its lowest orientation on that plane in r²SCAN+rVV10, while the polar one that it's set against isn't turned. The other methods mostly keep that orientation, which needn't be their lowest. The nearest checks against measurements follow, for r²SCAN+rVV10. The tetragonal phase's energy over the monoclinic's at 0 K, against the heats of that change in hot HfO2 and ZrO2: 28% too high on 2 values (mark 30%); the change is 98% off. This missed our marks. Whether the dopants with which one lab found a high remanent polarisation (Y, La, Sr, Ba, Nd, Sm and Er) favour polar over monoclinic HfO2, at 6.25%, more than those with a low one (Al, Ga, In, Mg, Co and Ni): 42 of 42 pairs go the right way. This met our marks. The order within either group wasn't tested. Which way HfO2's phases move with more Y, Sr, Ba, Mg or Ce, against experiment: 5 of 6 go the right way. This met our marks. The wrong one is Mg's."], "members": [{"member": "Al", "note": "No value, as the polar phase distorted past our own limits for counting it as that phase, or changed its variant."}, {"member": "Y", "note": "Its own record lists a doubt. Of two searches for the stress-free polar phase, before any neutral vacancy was added, the less distorted cell was kept, which lay 15% of the way to another phase or variant. The other, at 28%, was 20 meV per formula unit lower in r²SCAN+rVV10.", "r²SCAN+rVV10": -16.4, "r²SCAN": -16.1, "PBEsol": -15.3, "LDA": -15.4, "HSE06": -16.7}, {"member": "La", "note": "Its own record lists a doubt. The cell that is listed as the polar phase is strongly distorted, and lies 42% of the way to the tetragonal phase. The cell that is listed as the best-oriented polar phase is strongly distorted, and lies 37% of the way to the tetragonal phase.", "r²SCAN": -15.8, "PBEsol": -14.9, "LDA": -14.9, "HSE06": -16.7}, {"member": "Gd", "note": "Its own record lists a doubt. Of two searches for the stress-free polar phase, before any neutral vacancy was added, the less distorted cell was kept, which lay 16% of the way to another phase or variant. The other, at 45%, was 22 meV per formula unit lower in r²SCAN+rVV10.", "r²SCAN+rVV10": -16.8, "r²SCAN": -16.5, "PBEsol": -15.7, "LDA": -15.9, "HSE06": -16.8}, {"member": "Ga", "note": "No value, as the polar phase relaxed to a structure nearer to the tetragonal phase."}, {"member": "Sc", "note": "Its own record lists a doubt. The cell that is listed as the polar phase is strongly distorted, and lies 25% of the way to the tetragonal phase.", "r²SCAN": -13.6, "PBEsol": -12.9, "LDA": -12.9, "HSE06": -14.0}]}, {"quantity": "the polar phase's gap, in eV", "methods_and_checks": ["DFT, from structures that the learned potential PET-MAD proposed. Each semilocal functional has its own relaxations, and any other method is a single point on those of r²SCAN+rVV10. A film is a bulk cell, strained from its own composition's stress-free polar phase. The gap counts a defect's level. The nearest checks against measurements follow. The HSE06 gap, against a film of Hf0.5Zr0.5O2: 6% too high on 1 value (mark 10%). This met our marks."], "members": [{"member": "Al", "note": "No value, as the polar phase distorted past our own limits for counting it as that phase, or changed its variant."}, {"member": "Y", "note": "Its own record lists a doubt. Of two searches for the stress-free polar phase, before any neutral vacancy was added, the less distorted cell was kept, which lay 15% of the way to another phase or variant. The other, at 28%, was 20 meV per formula unit lower in r²SCAN+rVV10.", "r²SCAN+rVV10": 3.83, "r²SCAN": 3.9, "PBEsol": 3.43, "LDA": 3.38, "HSE06": 4.93}, {"member": "La", "note": "Its own record lists a doubt. The cell that is listed as the polar phase is strongly distorted, and lies 42% of the way to the tetragonal phase.", "r²SCAN+rVV10": 4.1, "r²SCAN": 4.17, "PBEsol": 3.64, "LDA": 3.58, "HSE06": 5.21}, {"member": "Gd", "note": "Its own record lists a doubt. Of two searches for the stress-free polar phase, before any neutral vacancy was added, the less distorted cell was kept, which lay 16% of the way to another phase or variant. The other, at 45%, was 22 meV per formula unit lower in r²SCAN+rVV10.", "r²SCAN+rVV10": 3.87, "r²SCAN": 3.95, "PBEsol": 3.47, "LDA": 3.42, "HSE06": 4.97}, {"member": "Ga", "note": "No value, as the polar phase relaxed to a structure nearer to the tetragonal phase."}, {"member": "Sc", "note": "Its own record lists a doubt. The cell that is listed as the polar phase is strongly distorted, and lies 25% of the way to the tetragonal phase.", "r²SCAN+rVV10": 4.01, "r²SCAN": 4.06, "PBEsol": 3.57, "LDA": 3.54, "HSE06": 5.14}], "agreement": {"margin": 0.03, "all methods": {"on_each_member's_sign": {"agree": 4, "disagree": 0}, "on_each_pair's_order": {"agree": 6, "disagree": 0}}, "r²SCAN against r²SCAN+rVV10": {"on_each_member's_sign": {"agree": 4, "disagree": 0}, "on_each_pair's_order": {"agree": 6, "disagree": 0}, "mean_difference": 0.0675, "mean_absolute_difference_as_percent_of_the_mean_size": 1.7, "mean_absolute_difference_in_changes_between_members_as_percent_of_their_mean_size": 9.5}, "PBEsol against r²SCAN+rVV10": {"on_each_member's_sign": {"agree": 4, "disagree": 0}, "on_each_pair's_order": {"agree": 6, "disagree": 0}, "mean_difference": -0.425, "mean_absolute_difference_as_percent_of_the_mean_size": 10.8, "mean_absolute_difference_in_changes_between_members_as_percent_of_their_mean_size": 23.2}, "LDA against r²SCAN+rVV10": {"on_each_member's_sign": {"agree": 4, "disagree": 0}, "on_each_pair's_order": {"agree": 6, "disagree": 0}, "mean_difference": -0.472, "mean_absolute_difference_as_percent_of_the_mean_size": 12.0, "mean_absolute_difference_in_changes_between_members_as_percent_of_their_mean_size": 24.2}, "HSE06 against r²SCAN+rVV10": {"on_each_member's_sign": {"agree": 4, "disagree": 0}, "on_each_pair's_order": {"agree": 6, "disagree": 0}, "mean_difference": 1.11, "mean_absolute_difference_as_percent_of_the_mean_size": 28.1, "mean_absolute_difference_in_changes_between_members_as_percent_of_their_mean_size": 10.5}}}, {"quantity": "the barrier on the lowest free path found, in meV per formula unit", "methods_and_checks": ["DFT, from structures that the learned potential PET-MAD proposed. Each semilocal functional has its own relaxations, and any other method is a single point on those of r²SCAN+rVV10. A film is a bulk cell, strained from its own composition's stress-free polar phase. A barrier is its top over the starting state, so it leaves out the larger climb from any lower structure on the way. On a free path the rows of atoms needn't reverse in step, so its barrier depends on the cell's size. The main method is r²SCAN+rVV10. The other methods have only the saddle that is highest in the main one. Barriers have no measured values. The nearest checks against measurements follow, for r²SCAN+rVV10. The steepest slope of a uniform reversal's energy against its polarisation, on the route where it's least, against the coercive fields along c of (111) HfO2 films with Ce, Y or Zr: 7.7 times as large on 5 values (mark 50%). This missed our marks. Films switch by nuclei and moving walls."], "members": [{"member": "Al", "note": "No value, as the polar phase distorted past our own limits for counting it as that phase, or changed its variant."}, {"member": "Y", "note": "Not every route had a reversed state to search towards. Its own record lists a doubt. Of two searches for the stress-free polar phase, before any neutral vacancy was added, the less distorted cell was kept, which lay 15% of the way to another phase or variant. The other, at 28%, was 20 meV per formula unit lower in r²SCAN+rVV10.", "r²SCAN+rVV10": 15.4, "r²SCAN": 14.5, "PBEsol": 17.6, "LDA": 19.7, "HSE06": 14.5}, {"member": "La", "note": "No value, for a reason that its own record gives."}, {"member": "Gd", "note": "Not every route had a reversed state to search towards. Its own record lists a doubt. Of two searches for the stress-free polar phase, before any neutral vacancy was added, the less distorted cell was kept, which lay 16% of the way to another phase or variant. The other, at 45%, was 22 meV per formula unit lower in r²SCAN+rVV10.", "r²SCAN+rVV10": 17.3, "r²SCAN": 16.3, "PBEsol": 19.3, "LDA": 21.0, "HSE06": 16.2}, {"member": "Ga", "note": "No value, as the polar phase relaxed to a structure nearer to the tetragonal phase."}, {"member": "Sc", "note": "Its rows are in step at its top. Its own record lists a doubt. The cell that is listed as the polar phase is strongly distorted, and lies 25% of the way to the tetragonal phase. In r²SCAN no saddle was found near the free path's top, so it has no value there.", "PBEsol": 13.3, "LDA": 10.1, "HSE06": 14.0}]}]}